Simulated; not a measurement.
{"formula": "Sc2Ti2O5S2", "space_group": "I4/mmm", "property": "electric field gradients and quadrupole couplings", "method": {"name": "r²SCAN", "program": "dft", "known_error": "In our tests on 74 crystals, 83 quadrupole couplings of various elements lay typically 10% from the measured ones, and within 25% four times in five, though small ones can be far off."}, "notes": ["The gradients are for atoms at rest. Vzz is the tensor's principal value of largest size. A coupling is the size of eQVzz/h, for the isotope's tabulated quadrupole moment Q (Stone, IAEA, INDC(NDS)-0833, 2021). A site's number counts its element's sites in the structure's order."], "structure": {"cell": {"a": 3.661, "c": 22.464}, "sites": [["Sc", "4e", 0, 0, 0.3312], ["Ti", "4e", 0, 0, 0.0803], ["O", "2a", 0, 0, 0], ["O", "8g", 0, 0.5, 0.1046], ["S", "4e", 0, 0, 0.2088]], "relaxed_in": "r²SCAN", "starting_structure": "a calculated one from the Alexandria database"}, "values": {"sites": {"Sc": {"Vzz_1e21_V_per_m2": 0.26, "asymmetry": 0.0, "Vzz_axis": "along c", "isotope": "45Sc", "quadrupole_coupling_size_MHz": 1.39, "highest_NQR_line_MHz": 0.297}, "Ti": {"Vzz_1e21_V_per_m2": 3.27, "asymmetry": 0.0, "isotope": "49Ti", "quadrupole_coupling_size_MHz": 19.5, "highest_NQR_line_MHz": 4.18}, "O1": {"Vzz_1e21_V_per_m2": 1.72, "asymmetry": 0.0, "isotope": "17O", "quadrupole_coupling_size_MHz": 1.06, "highest_NQR_line_MHz": 0.319}, "O2": {"Vzz_1e21_V_per_m2": 2.26, "asymmetry": 0.24, "isotope": "17O", "quadrupole_coupling_size_MHz": 1.4, "highest_NQR_line_MHz": 0.416}, "S": {"Vzz_1e21_V_per_m2": -0.48, "asymmetry": 0.0, "isotope": "33S", "quadrupole_coupling_size_MHz": 0.806, "highest_NQR_line_MHz": 0.403}}}, "ground_state": {"method": "r²SCAN", "program": "dft", "energy_above_hull_meV_per_atom": 64, "magnetic_order": "none"}, "notes_on_the_results": {"notes": ["The remaining notes are on the crystal's structure and ground state.", "At its size, the gap in r²SCAN is typically 20 to 40% too narrow, by our tests, and can be under half the real one."]}, "run_times": {"this_property": ["r²SCAN single point with electric field gradients (11 atoms, 256 k-points): 10 s on 4 vCPUs (AMD EPYC)."]}}